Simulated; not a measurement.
{"formula": "MgMnGa4Se8", "space_group": "P-4", "property": "electronic permittivity and Born charges", "method": {"name": "HSE06 perturbation theory, with the ions held, on the structure from r²SCAN+rVV10, in its magnetic order and averaged over that order's domains", "program": "dft", "known_error": "In our tests of HSE06 on 15 magnetic insulators, beside four in which it gave no value or didn't finish, the electronic permittivity was typically 6% from the measured one, and no crystal's mean error was much over 10%, except in two compounds of Eu, whose values were 20 and 51% too high."}, "notes": ["The indices and the reflectance, at normal incidence, hold well below the gap and above the vibrations, and the polarisability is by Clausius and Mossotti's relation. A single permittivity is a mean over directions, and the single index and the reflectance follow from the mean electronic permittivity. The principal indices are listed lowest first, and the birefringence is their spread.", "Tensors have x along a and y in the plane of a and b, and a Born tensor is that of the atom at its site's listed position, with a row for each direction of the field. An element's sites are numbered in the structure's order.", "The structure's stability wasn't tested in HSE06.", "The remaining notes are on the crystal's structure and ground state.", "Without a U, the gap in r²SCAN+rVV10 of a compound with moments on an open d shell can be several times too narrow.", "r²SCAN+rVV10 can choose the wrong magnetic order, or give one to a crystal that really has none."], "caution": "Some of these results are doubtful; see the notes after them.", "values": {"electronic_permittivity": 6.0, "refractive_index": 2.45, "principal_refractive_indices": [2.436, 2.436, 2.478], "birefringence": 0.042, "reflectance_below_the_gap": 0.177, "electronic_polarisability_Å3_per_formula_unit": 51.9, "electronic_permittivity_tensor": [[5.94, 0, 0], [0, 5.94, 0], [0, 0, 6.14]], "born_charges_e": [{"site": "Mg", "mean": 2.03, "tensor": [[2.14, -0.35, 0], [0.35, 2.14, 0], [0, 0, 1.82]]}, {"site": "Mn", "mean": 1.93, "tensor": [[2.08, -0.34, 0], [0.34, 2.08, 0], [0, 0, 1.62]]}, {"site": "Ga1", "mean": 2.65, "tensor": [[2.68, 0.56, 0], [-0.56, 2.68, 0], [0, 0, 2.6]]}, {"site": "Ga2", "mean": 2.61, "tensor": [[2.47, 0.63, 0], [-0.63, 2.47, 0], [0, 0, 2.9]]}, {"site": "Ga3", "mean": 2.6, "tensor": [[2.57, -0.35, 0], [0.41, 2.35, 0], [0, 0, 2.88]]}, {"site": "Se1", "mean": -1.79, "tensor": [[-1.93, -0.34, -0.45], [-0.41, -1.67, 0.4], [-0.45, 0.34, -1.78]]}, {"site": "Se2", "mean": -1.81, "tensor": [[-1.58, 0.32, 0.32], [0.26, -1.96, 0.54], [0.29, 0.54, -1.9]]}]}, "structure": {"cell": {"a": 5.685, "c": 10.767}, "sites": [["Mg", "1a", 0, 0, 0], ["Mn", "1d", 0.5, 0.5, 0.5], ["Ga", "1b", 0, 0, 0.5], ["Ga", "1c", 0.5, 0.5, 0], ["Ga", "2g", 0, 0.5, 0.2508], ["Se", "4h", 0.2327, 0.2484, 0.634], ["Se", "4h", 0.2537, 0.73, 0.8636]], "relaxed_in": "r²SCAN+rVV10", "starting_structure": "a calculated one, made by putting other elements into a structure from the Materials Project or the Crystallography Open Database and relaxing it with the learned potential PET-OMat"}, "ground_state": {"method": "r²SCAN+rVV10", "program": "dft", "energy_above_hull_meV_per_atom": 0, "magnetic_order": "antiferromagnetic"}, "notes_on_the_results": {"notes": ["Those differ slightly, which adds to the error of any difference between the runs, and can by itself fail a check.", "The field's k-mesh was a little too coarse. So HSE06's response is corrected by half of the change that PBEsol+U shows from that mesh to a converged one, since HSE06's electronic permittivity changed by about that share in our tests. Uncorrected, the mean electronic permittivity is 5.88."]}, "run_times": {"this_property": ["HSE06 single point (28 atoms, 9 k-points, spin-polarised): 96 s on 16 vCPUs (AMD EPYC).", "HSE06 DFPT permittivity and Born charges with their ground state (28 atoms, 9 k-points, spin-polarised): 57 min on 32 vCPUs (AMD EPYC).", "PBEsol+U single point (28 atoms, 16 k-points, spin-polarised): 33 s on 4 vCPUs (AMD EPYC).", "PBEsol+U single point (28 atoms, 64 k-points, spin-polarised): 37 s on 16 vCPUs (AMD EPYC).", "PBEsol+U single point with band energies, 4 runs (28 atoms, 64 k-points, spin-polarised): from 47 s (bands at 17 k-points) to 79 s (bands at 47 k-points) on 16 vCPUs, summing to 3.9 min.", "PBEsol+U DFPT permittivity and Born charges with their ground state (28 atoms, 9 k-points, spin-polarised): 7.7 min on 16 vCPUs (AMD EPYC).", "PBEsol+U DFPT permittivity and Born charges with their ground state (28 atoms, 24 k-points, further k-points of its own for the field's response, spin-polarised): 4.2 min on 16 vCPUs (AMD EPYC).", "Together these used 35 vCPU-hours."]}}